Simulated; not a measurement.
{"formula": "Bi2Te2O5(TeO3)2", "space_group": "P2_1/c", "property": "surface energy and band edges", "of": {"face": "(0 0 1)", "termination": "O, with half a plane of Te4O2 at 0.34 Å and O at 1.48 Å beneath it as cut"}, "method": {"name": "r²SCAN on a slab, with HSE06 for the band edges that are marked so", "program": "dft", "known_error": "In our tests on ten faces, ionisation energies were on average 0.4 eV off in HSE06 and 0.8 in r²SCAN, and up to 1.1 and 1.7 too low (MgO), and seven faces' affinities 0.3 and 0.4 eV off on average, and up to 0.9 and 1.2; the surface energy is untested."}, "notes": ["The cut isn't flat, but goes round some atoms.", "The cut breaks 3.6 Te–O (2.26 Å) bonds per nm², besides 3.6 Bi–O (2.90 Å) contacts, for the two new faces together.", "The slab is bare and stoichiometric. A learned potential (PET-OMat) chose its cut and starting positions, from which r²SCAN relaxed it, with its middle held. A reconstruction may have been missed.", "The remaining notes are on the crystal's structure and ground state.", "Without spin–orbit coupling, the gap in r²SCAN of a compound of Pb, Bi or Po can be far wider than the real one, as it is in PbTe and Bi₂Te₃.", "With spin–orbit coupling a gap in r²SCAN is usually too narrow, so it needn't be nearer the real one than the gap without."], "caution": "Some of these results are doubtful; see the notes after them.", "values": {"surface_energy_J_per_m2": 0.24, "ionisation_energy_eV": 5.53, "electron_affinity_eV": 2.22, "ionisation_energy_hse06_eV": 5.98, "electron_affinity_hse06_eV": 1.92, "gap_at_face_eV": 3.32, "tensile_surface_stress_averaged_over_directions_N_per_m": 0.3, "outer_atoms_move_out_from_slab_middle_A": {"O": -2.06}}, "structure": {"cell": {"a": 7.019, "b": 8.015, "c": 19.64, "beta": 105.76}, "sites": [["Bi", "4e", 0.143, 0.1183, 0.0778], ["Bi", "4e", 0.347, 0.6106, 0.915], ["Te", "4e", 0.0351, 0.1643, 0.2542], ["Te", "4e", 0.1827, 0.6431, 0.0722], ["Te", "4e", 0.3395, 0.1197, 0.926], ["Te", "4e", 0.4874, 0.0846, 0.7424], ["O", "4e", 0.0571, 0.6762, 0.9702], ["O", "4e", 0.0637, 0.6466, 0.3444], ["O", "4e", 0.0991, 0.0717, 0.958], ["O", "4e", 0.2062, 0.5226, 0.7666], ["O", "4e", 0.2077, 0.154, 0.7493], ["O", "4e", 0.2439, 0.169, 0.3925], ["O", "4e", 0.321, 0.6544, 0.5836], ["O", "4e", 0.3673, 0.519, 0.0373], ["O", "4e", 0.3856, 0.6033, 0.1885], ["O", "4e", 0.4616, 0.1724, 0.0218], ["O", "4e", 0.4765, 0.224, 0.6649]], "relaxed_in": "r²SCAN", "starting_structure": "a measured one from the Crystallography Open Database", "slab": {"atoms": 136, "thickness_A": 37.8, "surface_cell": {"a": 7.02, "b": 8.02, "gamma": 90.0}}}, "ground_state": {"method": "r²SCAN", "program": "dft", "energy_above_hull_meV_per_atom": 0, "magnetic_order": "none"}, "notes_on_the_results": {"notes": ["Relaxing moves O atoms by up to 2.7 Å, so the values are of a face that has rearranged, and may no longer end as it was cut.", "The values leave out spin–orbit coupling, which takes the crystal's gap from 3.32 to 3.05 eV, and can move both band edges.", "The remaining notes are on the crystal's structure and ground state.", "The ground state's band edges weren't searched for again with spin–orbit coupling, so its gap with that may be too wide."]}, "run_times": {"this_property": ["The learned potential PET-OMat, first guess at the structure, which DFT may not use (68 atoms): 16 s on 4 vCPUs (AMD EPYC).", "The learned potential PET-OMat, screening and relaxations of candidate slabs, 6 runs: from 8 s (at most 128 atoms) to 13 min (at most 200 atoms, 9 faces) on 16 vCPUs, summing to 28 min.", "r²SCAN relaxation in a fixed cell, 9 runs (cell with vacuum): from 1.9 min (136 atoms, 3 k-points, 9 steps) to 5.2 min (136 atoms, 6 k-points, 9 steps) on 16 vCPUs (AMD EPYC), summing to 34 min.", "r²SCAN single point, 14 runs: from 16 s (68 atoms, 12 k-points) to 3.4 min (204 atoms, 6 k-points, cell with vacuum) on 16 vCPUs (AMD EPYC), summing to 16 min.", "r²SCAN single point with band energies, 6 runs: from 16 s (68 atoms, 9 k-points, bands at 1 k-point) to 6.7 min (204 atoms, 6 k-points, bands at 11 k-points, cell with vacuum) on 16 vCPUs (AMD EPYC), summing to 22 min.", "HSE06 single point with band energies (68 atoms, 4 k-points, bands at 3 k-points): 75 s on 32 vCPUs (AMD EPYC).", "HSE06 single point (68 atoms, 4 k-points, cell with vacuum): 1.8 min on 16 vCPUs (AMD EPYC).", "HSE06 single point (136 atoms, 2 k-points, cell with vacuum): 90 min on 32 vCPUs (AMD EPYC).", "Together these used 76 vCPU-hours.", "These runs were for 5 cuts of its faces together."]}}